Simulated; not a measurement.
{"formula": "Ni3Rh13", "space_group": "Amm2", "property": "altermagnetism and spin splitting", "method": {"name": "r²SCAN", "program": "dft", "known_error": "Its classing of a given order agreed with a second analysis for all 137 antiferromagnets in our tests, so it is as sure as the calculated order and structure."}, "notes": ["The remaining notes are on the crystal's structure and ground state.", "r²SCAN can give a metal moments that are too large, or that the real one lacks, and can choose the wrong order."], "values": {"is_altermagnet": false, "largest_spin_moment_within_a_sphere_μB": 0.96}, "structure": {"cell": {"a": 7.501, "b": 7.512, "c": 7.536}, "sites": [["Ni", "2a", 0, 0, 0], ["Ni", "4c", 0.2487, 0, 0.2454], ["Rh", "2a", 0, 0, 0.4961], ["Rh", "2b", 0.5, 0, -0.001], ["Rh", "2b", 0.5, 0, 0.4947], ["Rh", "4c", 0.2484, 0, 0.7487], ["Rh", "4d", 0, 0.2465, 0.2468], ["Rh", "4e", 0.5, 0.2481, 0.2474], ["Rh", "8f", 0.2487, 0.249, 0.9973]], "relaxed_in": "r²SCAN", "starting_structure": "a calculated one from the Alexandria database"}, "ground_state": {"method": "r²SCAN", "program": "dft", "energy_above_hull_meV_per_atom": 33, "magnetic_order": "antiferromagnetic"}, "notes_on_the_results": {"notes": ["In the calculated order, spins are parallel out to 3.73 Å, and opposed in all of the Ni2–Ni2 pairs at 3.77 Å and in none of the Rh5–Rh5 pairs at 3.81 Å. That leaves out the Rh atoms with smaller moments. An element's sites are numbered as they come in the structure. The real crystal's pattern can be another.", "It isn't an altermagnet, since a translation takes one spin's atoms to the other's, which makes the two spins' bands the same at every k-point. None of the orders that were searched is one."]}}